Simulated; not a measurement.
{"formula": "Ti4NiRh3", "space_group": "P4/mmm", "property": "relaxed structure and formation energy", "method": {"name": "r²SCAN", "program": "dft", "known_error": "On alloys and other crystals with few anions or none in our tests, it missed measured formation enthalpies by 0.05 eV per atom and volumes by 1.5% on average. Its competing phases and elements may have used any of our builds. Put on one zero, their energies agreed within 0.13 meV per atom in nine of ten, but about one magnetic run in fifty ended in another state."}, "notes": ["The hull is built from a list of measured and predicted phases of these elements, in the same method. Most of those were relaxed by a learned potential and then loosely by DFT, which in a few left the potential's cell as it was.", "In our tests the cohesive energies of 22 transition metals missed by 0.4 eV per atom on average, and a compound carries its elements' errors in proportion.", "The states at the Fermi level are averaged over about 0.1 eV.", "A label such as Ti1 counts that element's sites, in the structure's order.", "The formation energy is relative to ω-Ti (lower in r²SCAN than its usual form), ferromagnetic fcc Ni and fcc Rh.", "Our list of phases has no other structure of this formula, so none was compared."], "values": {"formation_energy_eV_per_atom": -0.676, "energy_above_hull_meV_per_atom": 43, "cohesive_energy_eV_per_atom": 5.64, "band_gap_eV": 0.0, "states_at_fermi_level_per_eV_per_atom": 1.17, "unenhanced_sommerfeld_coefficient_mJ_per_K2_per_mol_of_atoms": 2.75, "density_g_per_cm3": 8.07, "volume_Å3_per_atom": 14.38, "magnetic_order": "none", "dimensions_of_bonding": 3, "is_polar": false, "nearest_neighbours_Å": {"Ti–Ni": 2.59, "Ti–Rh": 2.66}, "neighbours": {"Ti1": "4 Ni at 2.59 Å, 4 Rh at 2.66 Å and 6 Ti (4 at 2.96, 1 at 3.04 and 1 at 3.34 Å)", "Ti2": "8 Rh (4 at 2.69 and 4 at 2.70 Å) and 6 Ti (4 at 2.96, 1 at 3.34 and 1 at 3.36 Å)", "Ni": "8 Ti at 2.59 Å and 4 Ni at 2.96 Å", "Rh1": "8 Ti at 2.69 Å and 4 Rh at 2.96 Å", "Rh2": "8 Ti (4 at 2.66 and 4 at 2.70 Å) and 4 Rh at 2.96 Å"}, "shortest_distances_of_other_pairs_Å": {"Ni–Rh": 3.16}, "lowest_mixture_of_other_formulas": [{"formula": "TiRh", "space_group": "Cmcm", "share_of_atoms": 0.583, "formation_energy_eV_per_atom": -0.814, "structure_is_by_analogy": true}, {"formula": "Ti2Rh", "space_group": "I4/mmm", "share_of_atoms": 0.25, "formation_energy_eV_per_atom": -0.667, "structure_is_from": "the Materials Project"}, {"formula": "TiNi3", "space_group": "P6_3/mmc", "share_of_atoms": 0.167, "formation_energy_eV_per_atom": -0.465, "structure_is_from": "the Materials Project"}], "energy_above_that_mixture_meV_per_atom": 43}, "structure": {"cell": {"a": 2.965, "c": 13.084}, "sites": [["Ti", "2g", 0, 0, 0.1162], ["Ti", "2g", 0, 0, 0.3716], ["Ni", "1c", 0.5, 0.5, 0], ["Rh", "1d", 0.5, 0.5, 0.5], ["Rh", "2h", 0.5, 0.5, 0.2419]], "relaxed_in": "r²SCAN", "before_relaxation": {"source": "a calculated one from the Alexandria database", "space_group": "P4/mmm", "cell": {"a": 3.095, "c": 12.306}, "sites": [["Ti", "2g", 0, 0, 0.1176], ["Ti", "2g", 0, 0, 0.3722], ["Ni", "1c", 0.5, 0.5, 0], ["Rh", "1d", 0.5, 0.5, 0.5], ["Rh", "2h", 0.5, 0.5, 0.2461]]}}, "notes_on_the_results": {"notes": ["DFT reaches this structure both by itself and after a learned potential has taken the relaxation's first steps. No distortion of lower symmetry was looked for, except any that an order of spins or orbitals brings, so the crystal may be unstable against one.", "No state is clearly lower than this one, of those found from 13 collinear starts."]}, "run_times": {"relaxation_and_ground_state": ["The learned potential PET-OMat, first guess at the structure, which DFT may not use (8 atoms): 9 s on 4 vCPUs (Intel Xeon).", "r²SCAN single point, 24 runs: from 8 s (8 atoms, 288 k-points, light settings) to 97 s (8 atoms, 864 k-points, spin-polarised) on 4 vCPUs (AMD EPYC), summing to 11 min.", "r²SCAN single point (16 atoms, 144 k-points, spin-polarised, light settings): 13 s on 16 vCPUs (AMD EPYC).", "r²SCAN relaxation, 4 runs (8 atoms): from 14 s (128 k-points, 5 steps) to 36 s (144 k-points, spin-polarised, 9 steps) on 4 vCPUs (AMD EPYC), summing to 1.7 min.", "r²SCAN relaxation, 3 runs (8 atoms, 864 k-points): from 14 s (5 steps) to 36 s (spin-polarised, 4 steps) on 16 vCPUs (AMD EPYC), summing to 83 s.", "r²SCAN single point with band energies (8 atoms, 507 k-points, bands at 207 k-points): 9 s on 16 vCPUs (AMD EPYC).", "Together these used 78 vCPU-minutes."]}}